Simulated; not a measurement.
{"formula": "Hf3Pd2Cu2As4", "space_group": "Pm", "property": "band gap", "method": {"name": "HSE06, without phonons or spin–orbit coupling", "program": "dft", "known_error": "In our tests HSE06 closed several narrow gaps, of up to 0.3 eV, and an optical one of 0.75 eV. A zero can also be false where the real crystal has a lower symmetry."}, "structure": {"cell": {"a": 6.502, "b": 3.859, "c": 7.641, "beta": 91.14}, "sites": [["Hf", "1a", 0, 0, 0], ["Hf", "1a", 0.4988, 0, 0.1363], ["Hf", "1b", 0.5813, 0.5, 0.4879], ["Pd", "1a", 0.8912, 0, 0.3858], ["Pd", "1b", 0.1945, 0.5, 0.2542], ["Cu", "1a", 0.4112, 0, 0.7507], ["Cu", "1b", 0.6557, 0.5, 0.8613], ["As", "1a", 0.287, 0, 0.4542], ["As", "1a", 0.7955, 0, 0.6997], ["As", "1b", 0.2841, 0.5, 0.9219], ["As", "1b", 0.7908, 0.5, 0.17]], "relaxed_in": "r²SCAN", "starting_structure": "a calculated one from the Open Quantum Materials Database"}, "values": {"band_gap_eV": 0.0}, "ground_state": {"method": "r²SCAN", "program": "dft", "energy_above_hull_meV_per_atom": 73, "band_gap_eV": 0.0, "band_gap_with_spin_orbit_eV": 0.0, "magnetic_order": "none"}, "run_times": {"this_property": ["HSE06 single point with band energies (11 atoms, 72 k-points, bands at 8 k-points): 75 s on 16 vCPUs (Intel Xeon)."]}}